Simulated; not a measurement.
{"formula": "WSe2", "space_group": "P6_3/mmc", "property": "an insulator's gap by self-consistent GW, the same whatever the starting functional", "method": {"name": "QSGW, starting from the crystal as relaxed in r²SCAN+rVV10", "program": "VASP 6.6.1; our DFT code", "as_run": ["QSGW, by VASP on top of our DFT code's G₀W₀, on the structure that r²SCAN+rVV10 relaxed in our DFT code, without spin–orbit coupling or phonons. Starting from HSE06, the levels and orbitals are iterated in both G and the screening."], "by_quantity": ["band gap, least direct gap: QSGW"], "in_general": "Quasiparticle self-consistent GW iterates the levels and orbitals until they reproduce themselves, so it doesn't depend on the starting functional. Its screening lacks the attraction between electrons and holes and is too weak, so its gaps were 0.55 eV wider than measured ones on average over 154 crystals (Großmann and colleagues, 2025). Spin–orbit coupling and phonons, which both narrow gaps, are left out. Our DFT code calculates the first step and VASP the further cycles. Our own scripts extrapolate the first step in plane waves and k-points, add the cycles' change, corrected for their coarse mesh, and interpolate onto denser bands."}, "notes": ["QSGW, by VASP on top of our DFT code's G₀W₀, on the structure that r²SCAN+rVV10 relaxed in our DFT code, without spin–orbit coupling or phonons. Starting from HSE06, the levels and orbitals are iterated in both G and the screening.", "Spin–orbit coupling on W can narrow the gap by tenths of an eV or more where its p or d states form a band edge, above all a degenerate one."], "values": {"band_gap_by_QSGW_in_eV": 1.62, "least_direct_gap_by_QSGW_in_eV": 1.96}, "structure": {"cell": {"a": 3.3, "c": 13.15}, "sites": [["W", "2c", "1/3", "2/3", 0.25], ["Se", "4f", "1/3", "2/3", 0.6233]], "relaxed_in": "r²SCAN+rVV10", "starting_structure": "a measured one from the Crystallography Open Database"}, "notes_on_the_results": {"notes": ["Band gap by QSGW: 1.62 eV, indirect, from Γ to a point near k = (0.18, 0.18, 0). The least direct gap is 1.96 eV, at K. Here k is in the reciprocal axes of the conventional cell.", "Between the two edge states HSE06 gives a gap of 1.50 eV, one step of GW from it gives 1.58 and QSGW gives 1.62."], "on_the_method": {"caveats": ["The numerical error is about ±0.19 eV, its largest part from the wide broadening with which the cycles were run."], "uncertainty_of_the_calculation": {"band gap": "0.19 eV"}}}, "run_times": {"this_calculation": ["Our DFT code, G₀W₀@HSE06 quasiparticle energies with their ground state (6 atoms, 98 k-points, 328 bands, 100 eV screening cutoff): 8.5 min on 16 vCPUs (Intel Xeon).", "Our DFT code, G₀W₀@HSE06 quasiparticle energies with their ground state (6 atoms, 243 k-points, 328 bands, 100 eV screening cutoff): 31 min on 60 vCPUs (Intel Xeon).", "Our DFT code, G₀W₀@r²SCAN quasiparticle energies with their ground state, 4 runs (6 atoms, 9 k-points): from 10 s (328 bands, 100 eV screening cutoff) to 2.7 min (1,240 bands, 260 eV screening cutoff) on 4 vCPUs (AMD EPYC), summing to 3.9 min.", "Our DFT code, r²SCAN+rVV10 single point with band energies (6 atoms, 98 k-points, bands at 37 k-points): 14 s on 4 vCPUs (Intel Xeon)."]}}